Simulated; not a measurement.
{"property": "hyperfine couplings of a paramagnetic defect, as ESR and ENDOR would see them", "host": "wurtzite GaN", "formula": "GaN", "defect": "Au on a site of Ga", "symbol": "Au_Ga", "charge": 0, "spin_S": "1", "method": "Every coupling is calculated by DFT, and not measured, in the plane-wave PAW program VASP 6.6.1 (a patched build), with the tensors as in Szász, Hornos, Marsman and Gali (Phys. Rev. B 88, 075202). Each is under its method's name: the screened hybrid HSE06; DD-PBE0, an unscreened hybrid with a share of 1/ε∞ = 0.184 of exact exchange (with ε∞ from r²SCAN in our DFT code); the meta-GGA r²SCAN; or the GGA PBEsol. With less exact exchange a trapped carrier tends to spread further. The cell has 156 sites, on r²SCAN's lattice from our DFT code, with the Γ point alone, a cutoff of 405 eV and the PAW files Au, Ga_d_GW and N. The starting structure and the spin came from an earlier search over sites, shapes and spins, in r²SCAN and HSE06 in our DFT code. HSE06 relaxed it at that spin, aiming at forces under 0.05 eV/Å. Each method was then made self-consistent at that one structure and spin, from HSE06's orbitals. To show the one k-point's error, which is probably smaller in the hybrids, PBEsol was also run on a 2×2×2 Monkhorst–Pack mesh. The contact term includes VASP's perturbative term for the core's polarisation at Au and N, which VASP finds with a GGA's potential in every method. It leaves out the frozen core's polarisation at Ga. No quadrupole coupling is given for Au, as the field gradient there depends too much on the PAW file or on spin–orbit coupling. No zero-field splitting is given, since this method can't give one for spins on heavier atoms or on separate anions. The calculation is scalar-relativistic, with no spin–orbit coupling, and so has no g shift and no orbital term. It has no vibrations either. Nuclear spins, moments and abundances are from EasySpin's table, after Stone (IAEA INDC(NDS)-0658 and 0650).", "lab_check": "For transition-metal guests' own nuclei, the method missed its check against 28 measured couplings: HSE06's median error in a coupling's size was 39%, with 8 within 30%. DD-PBE0's was 39%, r²SCAN's 51% and PBEsol's 48%. Even the 16 d³ and d⁵ ions of V to Fe, which have little orbital moment, were all too small in size in HSE06, by 30 to 57%. The 5 d⁷ and d⁸ ions of Co, Ni and Cu, whose orbital term is left out, were all too large, by 15 to 216%. For nuclei other than transition-metal guests' own, the method passed its check against 73 measured couplings of 45 centres: HSE06's median error in a coupling's size was 7%, with 65 within 30%. DD-PBE0's was 7%, r²SCAN's 10% and PBEsol's 19%. HSE06's median error in 16 measured quadrupole couplings' sizes was 8%, and 58 of 71 centres had the point group of their source's model. Signs weren't checked, and many of the measured values were read from abstracts or from others' tables. Another 8 measured centres have no finished calculation.", "known_error": "In tests in HSE06 on a few centres, the largest coupling of the atom with the most spin changed by up to 7% in a cell twice as large (5 centres, in SiC, AlN, Si₃N₄ and HfO₂), by up to 3% with a higher cutoff and finer grids (9 centres), and by under 1% when relaxed further (10). In the first two of those tests, weaker couplings changed by up to 11% and 6%. All of those were at the Γ point. For five more centres in smaller cells of InGaZnO₄, In₂O₃ and ZnO, three of them at a mean-value point, the higher cutoff and finer grids changed none by over 4%. In narrower gaps the spin reaches further, and the errors are larger: for Se⁺ in Si, in PBEsol, 512 sites on a mesh changed the nearest Si's coupling by about 20%, and a weaker one by over a factor of two. Each PAW file was tested on a few small radicals or free ions, against all-electron X2C in PySCF in the same functional, with the coupling's operator by our own code. Each isotope below has VASP's error in a for the worst test with s-like spin, and for the worst with pure p or d spin, whose a comes from polarisation alone, where there was such a test. Those errors are percentages of the all-electron HSE06 value, and a positive one lies on the side away from zero. With p or d spin, much of r²SCAN's and PBEsol's difference from HSE06 in a is this error in the core's treatment, so b and the atoms' spins compare the functionals more fairly. The field gradients weren't tested in that way. Quadrupole couplings of B, Zn, Ga, Ge and In may be somewhat off. Searching 47 defects again, with three times the random moves, found a state that was over 0.1 eV lower at 5 of their 154 stable charges (3%), all in oxides.", "definitions": "Couplings are for H = S·A·I, with the state's whole spin S, and include the sign of the isotope's magnetic moment. The isotropic part a is the contact term. The axial part b is half of the dipolar principal value of largest size, so an axial tensor has a + 2b along its axis and a − b across it. At g = 2, 28.0 MHz splits a line by 1 mT. Vzz is the electric field gradient's principal value of largest size, and η is |Vxx − Vyy|/|Vzz|. In the methods other than HSE06, b and Vzz are from the principal values whose axes lie nearest to HSE06's. An atom's spin is the net spin, in electrons, of all the space that is nearer to it than to any other atom, so a vacancy's is shared among its neighbours. The parts by angular momentum are those within its PAW sphere, which misses much of a diffuse orbital and can take in some of a neighbour's. Places are in Å from the defect's middle. They and the axes are in the Cartesian frame of the primitive cell below. A small v is a vacancy.", "notes": ["Another state, with S = 0, was relaxed too, and in HSE06 lies 0.05 eV above this one, which is too close to tell which is the ground state.", "Spin lies in the d shell of Au. Except in high-spin d⁵ and octahedral d³, the missing orbital term can change its couplings by up to a factor of three, or even their sign."], "structure_in_HSE06": {"in_words": "One Au lies on a 4-fold site of Ga, with 4 N at 2.12 to 2.20 Å.", "atoms_as_element_x_y_z_spin": ["Au 0.00 0.00 0.00 0.63", "N -0.17 2.02 -0.62 0.16", "N 1.66 -1.16 -0.61 0.16", "N -0.11 -0.07 2.18 0.40", "N -1.83 -1.06 -0.61 0.43"]}, "spin_on_all_atoms_by_element": {"HSE06": {"Au": 0.63, "Ga": 0.03, "N": 1.35}, "DD-PBE0": {"Au": 0.62, "Ga": 0.04, "N": 1.34}, "r²SCAN": {"Au": 0.61, "Ga": 0.03, "N": 1.36}, "PBEsol": {"Au": 0.59, "Ga": 0.07, "N": 1.34}, "PBEsol on the mesh": {"Au": 0.6, "Ga": 0.07, "N": 1.33}}, "isotopes": {"¹⁹⁷Au": {"I": "3/2", "γ/2π_MHz/T": 0.741, "Q_barn": 0.547, "natural_abundance_percent": 100.0, "tests_on_radicals": {"with pure d spin": {"all_electron_a_in_HSE06_MHz": -179, "VASP's_error_percent": {"HSE06": -9, "PBEsol": 14}}, "with s-like spin": {"all_electron_a_in_HSE06_MHz": 2786, "VASP's_error_percent": {"HSE06": 5, "r²SCAN": 8, "PBEsol": 12}}, "VASP's_error_in_b_in_HSE06_percent": 25}}, "¹⁴N": {"I": "1", "γ/2π_MHz/T": 3.078, "Q_barn": 0.02044, "natural_abundance_percent": 99.632, "tests_on_radicals": {"with s-like spin": {"all_electron_a_in_HSE06_MHz": 127, "VASP's_error_percent": {"HSE06": 2, "r²SCAN": 13, "PBEsol": 5}}, "with pure p spin": {"all_electron_a_in_HSE06_MHz": 26.2, "VASP's_error_percent": {"HSE06": 6, "r²SCAN": 67, "PBEsol": 22}}, "VASP's_error_in_b_in_HSE06_percent": 3}}, "⁶⁹Ga": {"I": "3/2", "γ/2π_MHz/T": 10.248, "Q_barn": 0.171, "natural_abundance_percent": 60.108, "tests_on_radicals": {"with s-like spin": {"all_electron_a_in_HSE06_MHz": 1783, "VASP's_error_percent": {"HSE06": -1, "r²SCAN": -3, "PBEsol": 0}}, "with pure p spin": {"all_electron_a_in_HSE06_MHz": -310, "VASP's_error_percent": {"HSE06": 22, "r²SCAN": 31, "PBEsol": 5}}, "VASP's_error_in_b_in_HSE06_percent": -2}}}, "about_the_shells": "No symmetry was imposed on the runs. The approximate point group has those of the crystal's operations that keep the nearby atoms within 0.07 Å (0.2 Å in a flexible network, if its bonds match), and the main spins and their couplings within 15%, in HSE06 or on a mesh if one was run. Spins and tensors are averaged over it, since the supercell and its k-point often have less symmetry than the defect. Where they split like nuclei by more than that, the group found is too low. A shell is the nuclei of one element that lie about as far from the defect's middle and whose principal values match within about 5% of the largest, by symmetry or by chance. Its values are their mean, and its place, neighbours and axis are those of one of them. Only the defect's own atoms, those with the most spin and the most strongly coupled are given, and none that lies nearly as close to the defect's image in the next cell. The values are for one frozen structure, whose spin can be gathered on fewer atoms than ESR finds. A real centre that hops or tunnels between like distortions shows their average, and one on another of the host's sites may differ.", "approximate_point_group": "Cs", "shells": [{"nucleus": "¹⁹⁷Au", "count": 1, "role": "the defect's own and the one with the most spin in HSE06", "place_Å": "0.00 0.00 0.00", "neighbours": "4 N at 2.12 to 2.20 Å", "spin_on_each_atom": {"HSE06": 0.627, "DD-PBE0": 0.625, "r²SCAN": 0.614, "PBEsol": 0.592, "PBEsol on the mesh": 0.599}, "spin_in_its_sphere_in_HSE06": {"s": -0.02, "p": 0.076, "d": 0.527}, "isotropic_a_MHz": {"HSE06": -107, "DD-PBE0": -92.2, "r²SCAN": -74.6, "PBEsol": -37.2, "PBEsol on the mesh": -38.5}, "core's_part_of_a_in_HSE06_MHz": -45.8, "axial_b_MHz": {"HSE06": -5.22, "DD-PBE0": -5.26, "r²SCAN": -5.15, "PBEsol": -5.13, "PBEsol on the mesh": -5.22}, "principal_values_in_HSE06_MHz": [-117, -106, -97.3]}, {"nucleus": "¹⁴N", "count": 2, "place_Å": "-1.83 -1.06 -0.61", "from_the_nearest_atom_with_the_most_spin_Å": 2.2, "neighbours": "3 Ga at 1.93 to 1.95 Å and 1 Au at 2.20 Å", "spin_on_each_atom": {"HSE06": 0.414, "DD-PBE0": 0.401, "r²SCAN": 0.391, "PBEsol": 0.352, "PBEsol on the mesh": 0.355}, "spin_in_its_sphere_in_HSE06": {"s": 0.017, "p": 0.284}, "isotropic_a_MHz": {"HSE06": 17.6, "DD-PBE0": 16.4, "r²SCAN": 22.7, "PBEsol": 13.5, "PBEsol on the mesh": 13.5}, "core's_part_of_a_in_HSE06_MHz": -10.5, "axial_b_MHz": {"HSE06": 9.9, "DD-PBE0": 9.58, "r²SCAN": 9.35, "PBEsol": 7.97, "PBEsol on the mesh": 8.1}, "principal_values_in_HSE06_MHz": [37.4, 8.28, 7.14], "axis_of_b_in_HSE06": "0.82 0.47 0.32", "quadrupole_coupling_eQVzz/h_MHz": {"HSE06": 2.75, "DD-PBE0": 2.63, "r²SCAN": 2.47, "PBEsol": 2.15, "PBEsol on the mesh": 2.19}, "η_in_HSE06": 0.1}, {"nucleus": "⁶⁹Ga", "count": 2, "place_Å": "-1.70 -2.85 0.08", "from_the_nearest_atom_with_the_most_spin_Å": 3.32, "neighbours": "4 N at 1.93 to 1.95 Å", "spin_on_each_atom": {"HSE06": -0.001, "DD-PBE0": 0.0, "r²SCAN": -0.001, "PBEsol": 0.002, "PBEsol on the mesh": 0.002}, "spin_in_its_sphere_in_HSE06": {"s": -0.003, "p": -0.005, "d": 0.006}, "isotropic_a_MHz": {"HSE06": -29.6, "DD-PBE0": -27.7, "r²SCAN": -31.3, "PBEsol": -22.6, "PBEsol on the mesh": -22.6}, "axial_b_MHz": {"HSE06": -0.53, "DD-PBE0": -0.6, "r²SCAN": -0.55, "PBEsol": -0.82, "PBEsol on the mesh": -0.82}, "principal_values_in_HSE06_MHz": [-30.7, -29.4, -28.7], "axis_of_b_in_HSE06": "-0.47 0.15 0.87", "quadrupole_coupling_eQVzz/h_MHz": {"HSE06": 5.43, "DD-PBE0": 5.42, "r²SCAN": 5.44, "PBEsol": 5.47, "PBEsol on the mesh": 5.37}, "η_in_HSE06": 0.96}, {"nucleus": "⁶⁹Ga", "count": 2, "place_Å": "1.50 -1.02 2.68", "from_the_nearest_atom_with_the_most_spin_Å": 3.24, "neighbours": "4 N at 1.94 to 1.95 Å", "spin_on_each_atom": {"HSE06": -0.001, "DD-PBE0": 0.0, "r²SCAN": -0.001, "PBEsol": 0.002, "PBEsol on the mesh": 0.002}, "spin_in_its_sphere_in_HSE06": {"s": -0.003, "p": -0.004, "d": 0.005}, "isotropic_a_MHz": {"HSE06": -26.3, "DD-PBE0": -24.5, "r²SCAN": -27.9, "PBEsol": -20.5, "PBEsol on the mesh": -20.4}, "axial_b_MHz": {"HSE06": -0.45, "DD-PBE0": -0.51, "r²SCAN": -0.44, "PBEsol": -0.7, "PBEsol on the mesh": -0.72}, "principal_values_in_HSE06_MHz": [-27.1, -26.1, -25.5], "axis_of_b_in_HSE06": "0.56 0.83 0.06", "quadrupole_coupling_eQVzz/h_MHz": {"HSE06": 6.89, "DD-PBE0": 6.83, "r²SCAN": 6.8, "PBEsol": 6.65, "PBEsol on the mesh": 6.76}, "η_in_HSE06": 0.29}, {"nucleus": "⁶⁹Ga", "count": 1, "place_Å": "-1.71 -0.99 -2.55", "from_the_nearest_atom_with_the_most_spin_Å": 3.23, "neighbours": "4 N at 1.94 to 1.95 Å", "spin_on_each_atom": {"HSE06": 0.001, "DD-PBE0": 0.002, "r²SCAN": 0.001, "PBEsol": 0.004, "PBEsol on the mesh": 0.004}, "spin_in_its_sphere_in_HSE06": {"s": -0.003, "p": -0.004, "d": 0.006}, "isotropic_a_MHz": {"HSE06": -24.9, "DD-PBE0": -23.0, "r²SCAN": -26.0, "PBEsol": -17.6, "PBEsol on the mesh": -18.0}, "axial_b_MHz": {"HSE06": 1.07, "DD-PBE0": 1.11, "r²SCAN": 1.07, "PBEsol": 1.27, "PBEsol on the mesh": 1.24}, "principal_values_in_HSE06_MHz": [-26.2, -25.8, -22.8], "axis_of_b_in_HSE06": "-0.57 -0.33 0.75", "quadrupole_coupling_eQVzz/h_MHz": {"HSE06": 6.85, "DD-PBE0": 6.67, "r²SCAN": 6.28, "PBEsol": 5.84, "PBEsol on the mesh": 5.97}, "η_in_HSE06": 0.01}, {"nucleus": "⁶⁹Ga", "count": 1, "place_Å": "-1.73 -1.00 2.68", "from_the_nearest_atom_with_the_most_spin_Å": 3.34, "neighbours": "4 N at 1.93 to 1.95 Å", "spin_on_each_atom": {"HSE06": 0.001, "DD-PBE0": 0.002, "r²SCAN": 0.001, "PBEsol": 0.004, "PBEsol on the mesh": 0.004}, "spin_in_its_sphere_in_HSE06": {"s": -0.002, "p": -0.002, "d": 0.005}, "isotropic_a_MHz": {"HSE06": -22.4, "DD-PBE0": -20.6, "r²SCAN": -23.0, "PBEsol": -15.3, "PBEsol on the mesh": -15.7}, "axial_b_MHz": {"HSE06": 0.88, "DD-PBE0": 0.95, "r²SCAN": 0.84, "PBEsol": 1.17, "PBEsol on the mesh": 1.19}, "principal_values_in_HSE06_MHz": [-24.0, -22.6, -20.7], "quadrupole_coupling_eQVzz/h_MHz": {"HSE06": 6.4, "DD-PBE0": 6.38, "r²SCAN": 6.4, "PBEsol": 6.34, "PBEsol on the mesh": 6.35}, "η_in_HSE06": 0.17}, {"nucleus": "¹⁴N", "count": 2, "place_Å": "1.66 -1.16 -0.61", "from_the_nearest_atom_with_the_most_spin_Å": 2.12, "neighbours": "3 Ga at 1.88 to 1.93 Å and 1 Au at 2.12 Å", "spin_on_each_atom": {"HSE06": 0.163, "DD-PBE0": 0.163, "r²SCAN": 0.165, "PBEsol": 0.162, "PBEsol on the mesh": 0.161}, "spin_in_its_sphere_in_HSE06": {"s": 0.005, "p": 0.111}, "isotropic_a_MHz": {"HSE06": 3.94, "DD-PBE0": 3.49, "r²SCAN": 6.04, "PBEsol": 2.58, "PBEsol on the mesh": 2.7}, "core's_part_of_a_in_HSE06_MHz": -4.21, "axial_b_MHz": {"HSE06": 3.26, "DD-PBE0": 3.19, "r²SCAN": 3.15, "PBEsol": 2.78, "PBEsol on the mesh": 2.82}, "principal_values_in_HSE06_MHz": [10.5, 1.87, -0.5], "axis_of_b_in_HSE06": "0.87 -0.01 -0.49", "quadrupole_coupling_eQVzz/h_MHz": {"HSE06": 0.91, "DD-PBE0": 0.88, "r²SCAN": 0.88, "PBEsol": 0.76, "PBEsol on the mesh": 0.76}, "η_in_HSE06": 0.56}, {"nucleus": "⁶⁹Ga", "count": 2, "caution": "Some of these results are doubtful; see the notes after them.", "place_Å": "1.50 -1.02 -2.53", "from_the_nearest_atom_with_the_most_spin_Å": 3.12, "neighbours": "4 N at 1.93 to 1.96 Å", "spin_on_each_atom": {"HSE06": 0.004, "DD-PBE0": 0.005, "r²SCAN": 0.004, "PBEsol": 0.007, "PBEsol on the mesh": 0.007}, "spin_in_its_sphere_in_HSE06": {"s": -0.001, "d": 0.004}, "isotropic_a_MHz": {"HSE06": -8.25, "DD-PBE0": -7.27, "r²SCAN": -9.51, "PBEsol": -4.38, "PBEsol on the mesh": -2.03}, "axial_b_MHz": {"HSE06": 1.19, "DD-PBE0": 1.28, "r²SCAN": 1.32, "PBEsol": 1.53, "PBEsol on the mesh": 1.48}, "principal_values_in_HSE06_MHz": [-9.71, -9.18, -5.87], "axis_of_b_in_HSE06": "0.31 -0.20 0.93", "quadrupole_coupling_eQVzz/h_MHz": {"HSE06": 6.02, "DD-PBE0": 6.01, "r²SCAN": 5.96, "PBEsol": 6.03, "PBEsol on the mesh": 6.05}, "η_in_HSE06": 0.51, "notes_on_the_results": {"caution": ["Between the one k-point and the mesh, PBEsol differs by over a third in this shell's largest hyperfine coupling, so every method is rough there."]}}], "agreement_between_methods": {"about": "Each is against HSE06. The overlap is 1 − Σ|s − s′|/Σ(|s| + |s′|) over all atoms, and is 1 where their spins are the same. The counts and the mean are over the shells above that have a principal value of 5 MHz or more in HSE06, and the mean is of the changes' sizes, in the principal value whose axis lies nearest to that of HSE06's largest.", "DD-PBE0": {"overlap_of_the_atoms'_spins": 0.99, "shells_with_the_same_sign_of_a": "8 of 8", "same_strongest_shell": true, "mean_change_in_the_largest_principal_value_percent": 7}, "r²SCAN": {"overlap_of_the_atoms'_spins": 0.97, "shells_with_the_same_sign_of_a": "8 of 8", "same_strongest_shell": true, "mean_change_in_the_largest_principal_value_percent": 11}, "PBEsol": {"overlap_of_the_atoms'_spins": 0.92, "shells_with_the_same_sign_of_a": "8 of 8", "same_strongest_shell": true, "mean_change_in_the_largest_principal_value_percent": 29}}, "host_crystal": {"space_group": "P6_3mc", "primitive_cell_Å": ["3.1839 0.0000 0.0000", "-1.5920 2.7574 0.0000", "0.0000 0.0000 5.1846"], "supercell_matrix": [[3, -1, 1], [-2, -3, 2], [1, -2, -2]], "nearest_image_Å": 12.6}, "run_times": ["a rough start in PBEsol or PBEsol+U, an HSE06 relaxation, and the couplings in HSE06 and then in the three other methods, and in PBEsol on a mesh, in VASP (156 atoms): 8,694 s on 32 vCPUs (AMD EPYC).", "a rough start in PBEsol or PBEsol+U and an HSE06 relaxation of the other state, in VASP (156 atoms): 6,974 s on 32 vCPUs (AMD EPYC)."]}